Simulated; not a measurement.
{"formula": "C17H15BrO2S", "space_group": "P-1", "property": "Bader charges", "method": {"name": "r²SCAN+rVV10, with Bader's analysis of the density", "program": "our DFT code", "known_error": "In our tests on over 100 crystals, our DFT code's and VASP's mean charges of an element differed by 0.01 e in the median, and by about 0.3 e at most, in perchlorates, where our DFT code's match a calculation with all the electrons."}, "notes": ["Sites are numbered by element in the order of the structure's list, and are given only where an element's atoms differ by 0.05 e or more.", "A Bader charge is not an oxidation state: in a salt it's usually smaller, and in an alloy it also counts how the atoms share the space.", "Our own script averages the atoms' charges, and gives any maximum of the density on a bond between two like atoms of a non-metal or metalloid to those atoms.", "The remaining notes are on the crystal's structure and ground state.", "In a crystal of molecules, the gap in r²SCAN+rVV10 was typically 35 to 45% narrower than by G₀W₀ in our tests."], "values": {"mean_charges_e": {"C": 0.02, "H": 0.05, "O": -1.24, "S": 1.38, "Br": -0.09}, "charges_of_unlike_sites_e": {"C1": 0.01, "C2": 0.0, "C3": 0.06, "C4": -0.11, "C5": 0.44, "C6": 0.04, "C7": 0.01, "C8": -0.18, "C9": 0.46, "C10": -0.03, "C11": 0.02, "C12": -0.03, "C13": -0.19, "C14": -0.03, "C15": -0.03, "C16": -0.05, "C17": 0.0, "H1": 0.04, "H2": 0.07, "H3": 0.03, "H4": 0.03, "H5": 0.11, "H6": 0.08, "H7": 0.04, "H8": 0.02, "H9": 0.07, "H10": 0.02, "H11": 0.07, "H12": 0.07, "H13": 0.04, "H14": 0.08, "H15": 0.03, "O1": -1.15, "O2": -1.34}, "mean_basin_volumes_Å3": {"C": 10.1, "H": 6.5, "O": 16.3, "S": 15.8, "Br": 34.1}}, "structure": {"cell": {"a": 7.523, "b": 9.625, "c": 10.95, "alpha": 75.27, "beta": 80.81, "gamma": 67.88}, "sites": [["C", "2i", 0.0096, 0.3289, 0.1778], ["C", "2i", 0.0255, 0.4336, 0.3655], ["C", "2i", 0.0559, 0.3065, 0.3012], ["C", "2i", 0.0467, 0.2036, 0.1229], ["C", "2i", 0.1379, 0.1547, 0.3621], ["C", "2i", 0.1301, 0.0523, 0.1842], ["C", "2i", 0.1765, 0.0283, 0.3086], ["C", "2i", 0.2605, 0.8973, 0.4064], ["C", "2i", 0.2689, 0.9515, 0.5096], ["C", "2i", 0.3027, 0.9683, 0.7255], ["C", "2i", 0.342, 0.8805, 0.6332], ["C", "2i", 0.3749, 0.9014, 0.8433], ["C", "2i", 0.434, 0.3129, 0.6822], ["C", "2i", 0.4414, 0.3252, -0.0036], ["C", "2i", 0.4763, 0.3417, 0.2167], ["C", "2i", 0.4546, 0.7245, 0.6643], ["C", "2i", 0.4856, 0.7454, 0.8748], ["H", "2i", 0.0177, 0.4551, 0.6994], ["H", "2i", 0.053, 0.5552, 0.8763], ["H", "2i", 0.0829, 0.5659, 0.555], ["H", "2i", 0.1582, 0.4181, 0.4042], ["H", "2i", 0.1533, 0.9579, 0.14], ["H", "2i", 0.2112, 0.0881, 0.7049], ["H", "2i", 0.3416, 0.971, 0.9136], ["H", "2i", 0.3565, 0.4471, -0.0128], ["H", "2i", 0.3484, 0.3048, 0.6145], ["H", "2i", 0.3513, 0.2683, 0.9762], ["H", "2i", 0.3871, 0.4624, 0.1961], ["H", "2i", 0.3719, 0.4251, 0.7075], ["H", "2i", 0.4386, 0.6872, 0.0761], ["H", "2i", 0.4465, 0.2207, 0.7659], ["H", "2i", 0.5096, 0.3462, 0.4053], ["O", "2i", 0.1943, 0.1088, 0.4827], ["O", "2i", 0.2121, 0.7039, 0.2946], ["S", "2i", 0.3286, 0.705, 0.3926], ["Br", "2i", 0.0227, 0.7555, 0.0463]], "relaxed_in": "r²SCAN+rVV10", "starting_structure": "a measured one from the Crystallography Open Database"}, "ground_state": {"method": "r²SCAN+rVV10", "program": "our DFT code", "energy_above_hull_meV_per_atom": 201, "magnetic_order": "none"}, "notes_on_the_results": {"notes": ["The remaining notes are on the crystal's structure and ground state.", "Its volume ends 6% smaller than in the measured structure from which it began. The calculation leaves out thermal and zero-point expansion."]}, "run_times": {"this_property": ["Our DFT code, r²SCAN+rVV10 single point with Bader charges (72 atoms, 60 k-points): 34 s on 16 vCPUs (AMD EPYC)."]}}